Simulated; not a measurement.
{"formula": "PuTiCl6", "space_group": "C2/m", "property": "refractive index and optical absorption", "method": {"name": "r²SCAN+U+rVV10 by independent particles, moved to HSE06's gap, without excitons, local fields, phonons or spin–orbit coupling", "program": "dft", "known_error": "We have no test on magnets, and in our tests on 54 other crystals with direct gaps over 1.2 eV, it missed the refractive index measured below the gap by 3% on average."}, "notes": ["Spin–orbit coupling, which is left out, splits a partly filled f shell, and may change the gap and this spectrum markedly.", "HSE06 can hold up moments and open a false gap in a compound that is really a metal, as many with one d electron or a mixed valence are.", "The onsets share the error of HSE06's gap. We have no test on such magnets, and in our tests on four magnetic dioxides of actinides HSE06 missed the measured gap by 0.3 eV on average.", "Coordinates of k are in the reciprocal axes of the conventional cell.", "The remaining notes are on the crystal's structure and ground state.", "A partly filled 5f shell has several states in r²SCAN, and a calculation can end in one that is up to 0.1 eV per atom above the lowest, with another gap and another ranking of the magnetic orders.", "r²SCAN puts the filled 5f levels of plutonium too high and the empty ones too low, so the real gap may be much wider than r²SCAN's, as it was by 1.5 to 2 eV in our tests of three dioxides.", "With spin–orbit coupling a gap in r²SCAN+U+rVV10 is usually too narrow, so it needn't be nearer the real one than the gap without.", "r²SCAN+U+rVV10 can choose the wrong magnetic order, or give one to a crystal that really has none."], "caution": "The crystal's structure or ground state is in some doubt; see the notes after the results.", "values": {"refractive_index_at_long_wavelengths": 1.89, "electronic_permittivity": 3.56, "refractive_index_at_589_nm": 1.95, "refractive_index_at_589_nm_by_polarisation": {"along b": 1.84, "at 30° from c": 1.98, "at 13° from a": 2.02}, "birefringence_at_long_wavelengths": 0.136, "birefringence_at_589_nm": 0.179, "abbe_number": null, "onset_of_direct_absorption_at_1_per_μm_eV": 2.68, "onset_above_band_gap_eV": 0.21, "onset_of_direct_absorption_at_10_per_μm_eV": 3.59, "direct_absorption_at_589_nm_per_μm": 0, "efficiency_of_an_ideal_solar_cell_0.5_μm_thick_by_direct_absorption_percent": 6.8}, "structure": {"cell": {"a": 6.465, "b": 10.733, "c": 6.353, "beta": 106.43}, "sites": [["Pu", "2a", 0, 0, 0], ["Ti", "2d", 0, 0.5, 0.5], ["Cl", "4i", 0.2527, 0, 0.7206], ["Cl", "8j", 0.215, 0.3396, 0.7388]], "relaxed_in": "r²SCAN+U+rVV10 (U = 1.4 eV on Ti)", "starting_structure": "a calculated one from the Alexandria database"}, "ground_state": {"method": "r²SCAN+U+rVV10", "program": "dft", "energy_above_hull_meV_per_atom": 71, "magnetic_order": "ferromagnetic", "kind_of_order_is_decided_in_this_method": false}, "notes_on_the_results": {"notes": ["Every transition is moved up by 1.80 eV, which makes the least direct gap 2.63 eV, as in HSE06. The band gap in HSE06 is 2.48 eV, and without phonons nothing is absorbed between the two.", "The transition across r²SCAN+U+rVV10's least direct gap, at the zone-boundary point k = (0, 1, 0.5), is forbidden or nearly so: its Kane energy 2|p|²/m is under 0.01 eV. No transition at that point up to 3.0 eV higher has a mean Kane energy of 1 eV.", "Some polarisation reaches 1 per μm at 2.65 eV, and at 3.09 eV all of them do, a spread of 0.44 eV. The first polarisation lies at 49° from c and the last along b, 90° apart. In between, the strongest absorption falls back to 0.76 per μm, at 2.85 eV.", "Up to 10 eV, the mean ε₂, smoothed by 0.1 eV, has 5 peaks, of which the lowest in energy and the most prominent are 1.2 at 3.7 eV, 1.1 at 4.6 eV, 3.1 at 6.4 eV and 3.5 at 8.2 eV.", "The mean index rises by 0.0693 from 656 to 486 nm, for an Abbe number of 13.7, which doesn't count, since the crystal absorbs at or near those wavelengths.", "Sunlight (AM1.5G) offers 6.5 mA/cm² above the band gap of 2.48 eV, of which a film 500 nm thick on a mirror, with no reflection at its front, absorbs 3.4 by direct transitions. With only the radiative loss of a perfect absorber with that gap, a film's efficiency would be 6.8%. That is as uncertain as the absorption near the edge.", "The shift exceeds the gap that it corrects, so the strength of the absorption near the edge is uncertain. Where that absorption is strong, the index is uncertain too, even at long wavelengths. In a magnet one shift for all transitions is crude, and those within an ion's own shell, which colour many such crystals, are missing. Local fields would lower the index and the absorption most for light polarised perpendicular to its layers. In our tests on four layered semiconductors, that index less the one within the layers was 0.2 to 0.6 too high, so a large birefringence may be half the real one, and a small one many times too small or of the wrong sign. With Pu, spin–orbit coupling could lower the edge by anything from almost nothing to about 1.2 eV, and no value from this spectrum is corrected for that. If p, d or f levels of Pu form a band edge, spin–orbit coupling mixes them, which can brighten a weak or forbidden transition, though not one that parity forbids, and can shrink the spread between polarisations. r²SCAN+U+rVV10 misplaces the f levels of Pu, so the transitions from or to them are unreliable.", "The remaining notes are on the crystal's structure and ground state.", "The ground state's moments on plutonium are the spins alone, without the orbital moments that spin–orbit coupling brings. The real moments on plutonium, and their order, may be quite different, or they may vanish.", "The magnetic order is undecided, since the lowest states are too close to rank with confidence."]}, "run_times": {"this_property": ["HSE06 single point with band energies, 2 runs (8 atoms, 36 k-points, bands at 4 k-points, spin-polarised): 81 s to 3.1 min each on 16 vCPUs.", "PBEsol+U single point, 2 runs (8 atoms, 18 k-points, spin-polarised): 8 to 19 s each on 4 vCPUs (Intel Xeon).", "PBEsol+U search for the lowest filling of the orbitals (8 atoms, 18 k-points, spin-polarised, light settings): 54 s on 4 vCPUs (Intel Xeon).", "r²SCAN+U+rVV10 single point with independent-particle optics, 2 runs (8 atoms, 192 k-points, spin-polarised): 92 s (1 k-point for the optics, 30 empty bands) and 4.5 min (56 empty bands, k·p interpolation between the k-points) on 16 vCPUs (Intel Xeon).", "Together these used 2.9 vCPU-hours."]}}